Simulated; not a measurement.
{"formula": "La3Ru3Zn8", "space_group": "Immm", "property": "Mössbauer parameters", "of": {"nucleus": "99Ru"}, "method": {"name": "r²SCAN", "program": "dft", "known_error": "In our tests its isomer shifts missed 11 measured ones by 0.06 mm/s on average, of a range of 1.9."}, "notes": ["The parameters are for atoms at rest. Velocities are for the γ ray of 89.4 keV. The coupling is eQVzz, for the excited level's tabulated quadrupole moment Q of +231 mb (Stone, IAEA, INDC(NDS)-0833, 2021). A site's number counts its element's sites in the structure's order.", "The isomer shift is against Ru metal, from the density at the nucleus by a straight line that is fitted to the measured shifts of 11 sites. Four of those are complex ions, which we calculated in salts of our own choice. We haven't compared this nucleus's calculated couplings with measured ones."], "values": {"sites": {"Ru1": {"isomer_shift_mm_per_s": -0.38, "quadrupole_coupling_mm_per_s": -0.82, "Vzz_1e21_V_per_m2": -10.5, "asymmetry": 0.67, "Vzz_axis": "along b"}, "Ru2": {"isomer_shift_mm_per_s": -0.3, "quadrupole_coupling_mm_per_s": 0.27, "Vzz_1e21_V_per_m2": 3.48, "asymmetry": 0.72, "Vzz_axis": "along b"}}, "mean_isomer_shift_mm_per_s": -0.33}, "structure": {"cell": {"a": 4.33, "b": 9.906, "c": 12.41}, "sites": [["La", "2a", 0, 0, 0], ["La", "4i", 0, 0, 0.3406], ["Ru", "2d", 0.5, 0, 0.5], ["Ru", "4h", 0, 0.2225, 0.5], ["Zn", "8l", 0, 0.2748, 0.1161], ["Zn", "8l", 0, 0.355, 0.3271]], "relaxed_in": "r²SCAN", "starting_structure": "a calculated one from the Alexandria database"}, "ground_state": {"method": "r²SCAN", "program": "dft", "energy_above_hull_meV_per_atom": 72, "magnetic_order": "none"}, "notes_on_the_results": {"notes": ["By Löwdin's projections, Ru1's d orbitals hold 7.70 electrons, and dxy + dx²−y² − (dxz + dyz)/2 − dz² is +0.02, with z along the axis of Vzz; Ru2's d orbitals hold 7.86 electrons, and dxy + dx²−y² − (dxz + dyz)/2 − dz² is +0.01, with z along the axis of Vzz. These counts move charge from anions to cations, so they compare only between sites with like neighbours, and to about 0.03 electron. A positive imbalance makes Vzz more positive, but uneven p orbitals, which aren't counted, often outweigh it."]}, "run_times": {"this_property": ["r²SCAN single point with electric field gradients, 2 runs (14 atoms): 18 s (675 k-points) and 22 s (375 k-points) on 16 vCPUs.", "r²SCAN single point (14 atoms, 375 k-points): 20 s on 16 vCPUs (AMD EPYC).", "Together these used 16 vCPU-minutes."]}}